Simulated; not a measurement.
{"formula": "PdPt3Cu6", "space_group": "P2_1/m", "property": "relaxed structure and formation energy", "method": {"name": "r²SCAN", "program": "dft", "known_error": "On alloys and other crystals with few anions or none in our tests, it missed measured formation enthalpies by 0.05 eV per atom and volumes by 1.5% on average. Its competing phases and elements may have used any of our builds. Put on one zero, their energies agreed within 0.13 meV per atom in nine of ten, but about one magnetic run in fifty ended in another state."}, "notes": ["A learned potential took the relaxation's first steps, and DFT finished it. No distortion of lower symmetry was looked for, except any that an order of spins or orbitals brings, so the crystal may be unstable against one.", "The values with spin–orbit coupling rest on a further run, with no atom moved. All the others leave it out.", "The hull is built from a list of measured and predicted phases of these elements, in the same method. Most of those were relaxed by a learned potential and then loosely by DFT, which in a few left the potential's cell as it was.", "In our tests the cohesive energies of 22 transition metals missed by 0.4 eV per atom on average, and a compound carries its elements' errors in proportion.", "The states at the Fermi level are averaged over about 0.1 eV.", "A label such as Pt1 counts that element's sites, in the structure's order.", "The formation energy is relative to fcc Pd (ferromagnetic in r²SCAN, unlike the real metal; the moments lower that metal by about 10 meV per Pd atom), fcc Pt and fcc Cu.", "Our list of phases has no other structure of this formula, so none was compared."], "structure": {"cell": {"a": 8.072, "b": 3.843, "c": 8.447, "beta": 93.58}, "sites": [["Pd", "2e", 0.053, 0.25, 0.3942], ["Pt", "2e", 0.2452, 0.25, 0.0079], ["Pt", "2e", 0.4471, 0.25, 0.5994], ["Pt", "2e", 0.6541, 0.25, 0.199], ["Cu", "2e", 0.1439, 0.25, 0.7026], ["Cu", "2e", 0.3488, 0.25, 0.2988], ["Cu", "2e", 0.5521, 0.25, 0.8983], ["Cu", "2e", 0.7525, 0.25, 0.5042], ["Cu", "2e", 0.8501, 0.25, 0.7999], ["Cu", "2e", 0.9517, 0.25, 0.0976]], "relaxed_in": "r²SCAN", "before_relaxation": {"source": "a calculated one from the Alexandria database", "space_group": "P2_1/m", "cell": {"a": 8.198, "b": 3.876, "c": 8.532, "beta": 93.17}, "sites": [["Pd", "2e", 0.053, 0.25, 0.3942], ["Pt", "2e", 0.2457, 0.25, 0.0082], ["Pt", "2e", 0.4473, 0.25, 0.5997], ["Pt", "2e", 0.6541, 0.25, 0.1984], ["Cu", "2e", 0.1448, 0.25, 0.7026], ["Cu", "2e", 0.3494, 0.25, 0.2991], ["Cu", "2e", 0.5517, 0.25, 0.8985], ["Cu", "2e", 0.7521, 0.25, 0.5032], ["Cu", "2e", 0.8498, 0.25, 0.7996], ["Cu", "2e", 0.9517, 0.25, 0.0972]]}}, "values": {"formation_energy_eV_per_atom": -0.143, "energy_above_hull_meV_per_atom": 18, "cohesive_energy_eV_per_atom": 4.59, "band_gap_eV": 0.0, "states_at_fermi_level_per_eV_per_atom": 0.43, "unenhanced_sommerfeld_coefficient_mJ_per_K2_per_mol_of_atoms": 1.02, "density_g_per_cm3": 13.63, "volume_Å3_per_atom": 13.08, "magnetic_order": "none", "formation_energy_with_spin_orbit_eV_per_atom": -0.134, "band_gap_with_spin_orbit_eV": 0.0, "states_at_fermi_level_with_spin_orbit_per_eV_per_atom": 0.48, "dimensions_of_bonding": 3, "is_polar": false, "nearest_neighbours_Å": {"Pt–Cu": 2.53, "Cu–Cu": 2.56, "Pd–Cu": 2.57}, "neighbours": {"Pd": "10 Cu at 2.57 to 2.67 Å and 2 Pd at 2.79 Å [cuboctahedron]", "Pt1": "10 Cu at 2.53 to 2.70 Å and 2 Pt at 2.75 Å [cuboctahedron]", "Pt2 and Pt3": "8 Cu at 2.60 to 2.65 Å and 4 Pt at 2.72 to 2.75 Å [cuboctahedron]", "Cu1 and Cu4": "5 Cu at 2.56 to 2.76 Å, 3 Pd at 2.59 to 2.66 Å and 4 Pt at 2.62 to 2.66 Å [cuboctahedron]", "Cu2": "5 Pt at 2.55 to 2.65 Å, 1 Pd at 2.57 Å and 6 Cu (2 at 2.61 and 4 at 2.70 Å) [cuboctahedron]", "Cu3": "5 Cu (1 at 2.59, 2 at 2.70 and 2 at 2.74 Å) and 7 Pt at 2.61 to 2.70 Å [cuboctahedron]", "Cu5": "8 Cu at 2.56 to 2.61 Å, 2 Pt at 2.66 Å and 2 Pd at 2.67 Å [cuboctahedron]", "Cu6": "4 Pt (1 at 2.53, 1 at 2.60 and 2 at 2.61 Å), 1 Pd at 2.59 Å and 7 Cu at 2.60 to 2.70 Å [cuboctahedron]"}, "shortest_distances_of_other_pairs_Å": {"Pd–Pt": 3.52}, "lowest_mixture_of_other_formulas": [{"formula": "PtCu3", "space_group": "Pm-3m", "share_of_atoms": 0.4, "formation_energy_eV_per_atom": -0.158, "structure_is_from": "the Materials Project"}, {"formula": "PtCu", "space_group": "R-3m", "share_of_atoms": 0.4, "formation_energy_eV_per_atom": -0.184, "structure_is_from": "the Materials Project"}, {"formula": "PdCu", "space_group": "Pm-3m", "share_of_atoms": 0.2, "formation_energy_eV_per_atom": -0.124, "structure_is_from": "the Materials Project"}], "energy_above_that_mixture_meV_per_atom": 18}, "notes_on_the_results": {"notes": ["The relaxed crystal is itself among the listed phases, one from Alexandria.", "No lower state came from starting with parallel or opposed spins."]}, "run_times": {"relaxation_and_ground_state": ["The learned potential PET-MAD, first guess at the structure, which DFT may not use (20 atoms): 12 s on 4 vCPUs (AMD EPYC).", "r²SCAN single point (20 atoms, 36 k-points, spin-polarised): 63 s on 4 vCPUs (Intel Xeon).", "r²SCAN single point, 11 runs (20 atoms): from 22 s to 68 s (both of those: 140 k-points, spin-polarised, light settings) on 16 vCPUs (Intel Xeon), summing to 7.0 min.", "r²SCAN relaxation, 2 runs (20 atoms): 41 s (150 k-points, 6 steps) and 61 s (324 k-points, 5 steps) on 16 vCPUs (Intel Xeon).", "r²SCAN single point with band energies (20 atoms, 180 k-points, bands at 222 k-points): 84 s on 16 vCPUs (Intel Xeon).", "r²SCAN single point with density of states (20 atoms, 72 k-points, 576-point k-mesh for the density of states): 37 s on 16 vCPUs (Intel Xeon).", "r²SCAN+SOC single point with density of states (20 atoms, 72 k-points, 576-point k-mesh for the density of states): 3.6 min on 16 vCPUs (Intel Xeon).", "Together these used 3.9 vCPU-hours."]}}